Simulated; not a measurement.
{"formula": "EuPdGe3", "space_group": "I4mm", "property": "electric field gradients and quadrupole couplings", "method": {"name": "r²SCAN", "program": "our DFT code", "known_error": "In our tests on 74 crystals, none a known magnet or with a U, 83 quadrupole couplings lay typically 10% from the measured ones, but small ones can be far off, and in four salts with nearly degenerate d orbitals Fe's Mössbauer splittings were mostly 1.6 to 3 times too large."}, "notes": ["The gradients are for atoms at rest. Vzz is the tensor's principal value of largest size. A coupling is the size of eQVzz/h, for the isotope's tabulated quadrupole moment Q (Stone, IAEA, INDC(NDS)-0833, 2021). A site's number counts its element's sites in the structure's order.", "Spin–orbit coupling is left out, which can move the gradients at and beside Eu. In our tests it moved some heavy elements' by next to nothing, and Bi's in Bi₂Se₃ by over half.", "The gradient at Pd is what is left of large parts that cancel. In our repeats of gradients over 0.3 × 10²¹ V/m² that passed our other checks, our DFT code's and VASP's sizes differed by over a quarter at 3 of 36 sites of Pd and 12 of 55 of Pt.", "We haven't compared a gradient at Eu with measurement, so the known error doesn't cover it.", "The gradients are those of the magnetic state, whose order, uneven filling of the orbitals or slight distortion can give a site a gradient or an asymmetry that the structure's symmetry forbids. Where it makes a site's atoms differ, the largest is given. An NQR line leaves out the hyperfine field of that order, which would split it.", "The remaining notes are on the crystal's structure and ground state.", "r²SCAN puts Eu's filled 4f levels too high, which narrows the gap of a compound of divalent Eu or closes it, and its volume can be 5% too small.", "r²SCAN can choose the wrong magnetic order in a metal."], "caution": "Some of these results are doubtful; see the notes after them.", "values": {"sites": {"Eu": {"Vzz_1e21_V_per_m2": 1.63, "asymmetry": 0.0, "Vzz_axis": "along c (towards a neighbouring Pd)", "isotope": "151Eu", "quadrupole_coupling_size_MHz": 35.6, "highest_NQR_line_MHz": 10.7}, "Pd": {"Vzz_1e21_V_per_m2": -2.47, "asymmetry": 0.0, "isotope": "105Pd", "quadrupole_coupling_size_MHz": 39.5, "highest_NQR_line_MHz": 11.8}, "Ge1": {"Vzz_1e21_V_per_m2": -6.68, "asymmetry": 0.0, "isotope": "73Ge", "quadrupole_coupling_size_MHz": 31.7, "highest_NQR_line_MHz": 5.28}, "Ge2": {"Vzz_1e21_V_per_m2": 10.9, "asymmetry": 0.36, "isotope": "73Ge", "quadrupole_coupling_size_MHz": 51.7, "highest_NQR_line_MHz": 8.53}}}, "structure": {"cell": {"a": 4.463, "c": 10.09}, "sites": [["Eu", "2a", 0, 0, 0], ["Pd", "2a", 0, 0, 0.3513], ["Ge", "2a", 0, 0, 0.5948], ["Ge", "4b", 0, 0.5, 0.2416]], "relaxed_in": "r²SCAN", "starting_structure": "a calculated one from the Materials Project"}, "ground_state": {"method": "r²SCAN", "program": "our DFT code", "energy_above_hull_meV_per_atom": 0, "magnetic_order": "antiferromagnetic"}, "notes_on_the_results": {"notes": ["At Eu, a coarser mesh of k-points changes the gradient by 6%.", "At Pd, Ge1 and Ge2, a coarser mesh of k-points may change the gradient by up to a quarter, or by 0.04 × 10²¹ V/m² where it is small."]}, "run_times": {"this_property": ["Our DFT code, r²SCAN single point with electric field gradients, 2 runs (10 atoms, spin-polarised): 62 s (968 k-points) and 1.9 min (1,960 k-points) on 16 vCPUs (AMD EPYC)."]}}